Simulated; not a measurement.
{"material": "Ti₅Si₃ on Ga₂AsSb(001)", "family": "semiconductors under one contact", "design": {"semiconductor": "Ga2AsSb", "face": "(001)", "contact": "Ti5Si3"}, "name": "Ti₅Si₃ on Ga₂AsSb(001)", "semiconductor": "Ga2AsSb", "semiconductor_face": "(001)", "contact": "Ti5Si3", "contact_structure": "Mn₅Si₃ type", "contact_space_group": "P6_3/mcm", "spin": "none, so any magnetic order is left out", "terminating_element": null, "segregated_element": null, "method": "Periodic cells of alternating semiconductor and contact, each with two interfaces and its own orientation of the contact, which takes the strain. The learned potential PET-MAD chose each cell's endings and arrangement. Our DFT code then relaxed all but the semiconductor's middle in r²SCAN (PAW, 480 eV). A barrier joins r²SCAN's Fermi level to the bulk's HSE06 band edges through the electrostatic potential in that middle, with spin–orbit coupling in the valence edge. It and the interface energy are means of the cell's two interfaces. The interface energy is against the bulk semiconductor and the strained contact, whose strain energy is the learned potential's, at the chemical potentials given, which are in the middle of any range that is left free, and against the pure element for any added atoms. That with no reservoir has each cell at the potentials that favour it least, of those that the two crystals allow with the difference between the two mixed elements held as given. A relaxation has settled once its forces are under 0.12 eV/Å and the next step promises under 0.03 eV, or once they are under 0.35 eV/Å and two steps have gained under 0.03 eV.", "check_against_measurements": {"summary": "The calculated electron barriers were compared with 84 published values, for cleanly laid metals and a few silicides on 16 semiconductors, and their difference between two semiconductors under one contact was 0.42 eV off (root mean square), or 0.38 eV without two partly finished cases. Diamond, SiC, GaN and ZnO were then set aside, as their barriers had been 0.6 to 1.2 eV off in separate checks of changing the contact, and on the other eleven it was 0.30 eV off, against 0.58 eV for predicting none, with barriers that were 0.16 eV too low on average, and nearly 0.4 eV on ZnS, ZnTe and CdTe. The difference between two contacts on one III–V crystal was worse than predicting none, and so was that between two nitrides or other such compounds on Si or Ge. On Ge, counting a later comparison, six of the seven contacts that were calculated under 0.35 eV measure 0.49 to 0.60. The ordered alloys, InAs, GaSb, AlSb, AlP, BP, BAs, BeTe, CdSe, the polar faces of CdS, compound contacts on any of these but Si and Ge, hole barriers, interface energies and the effect of changing the face are unchecked.", "properties": {"electron barrier": {"bar": "missed, with an error in a change of 0.42 eV, against a bar of 0.40 and 1.50 for predicting no change, once two partly finished cases are counted", "least_change_taken_as_resolved": "0.45 eV"}}, "failed": {"a barrier's change between two contacts on one III–V crystal": "an error in a change of 0.22 eV, against a bar of 0.40 and 0.17 for predicting no change", "a barrier's change between two nitrides or other such compounds on Si or Ge": "an error in a change of 0.36 eV, against a bar of 0.40 and 0.26 for predicting no change"}}, "notes": ["with one cell, the barrier is that of the arrangement found, and another search could give a different one", "arsenic's chemical potential is against its layers as r²SCAN relaxed them, which lie much further apart than in grey arsenic", "every interface is clean and at 0 K; the search lets the outer 3 to 4 Å of each crystal mix, which for a reactive metal can take up most or all of the contact, as that may be only 11 Å thick", "the search is short and can miss the lowest arrangement, and the barriers have no image lowering or band bending", "the k-mesh is shifted to leave out the zone's centre, so states at a band's very edge aren't sampled; a negative barrier means that the Fermi level lies in the band, and its size is rough", "VASP supplied the band edges' small steps from the k-mesh to the true extrema, and the spin–orbit shift", "the two mixed elements' chemical potentials differ as the energies of formation of GaAs and GaSb do, or as nearly as the contact allows", "Ga₂AsSb is an ordered crystal, which stands for the alloy with equal parts", "a parent compound's calculated gap is 0.2 to 0.4 eV too narrow, so this crystal's is probably narrower than the real alloy's"], "caution": "Some of these results are doubtful; see the notes after them.", "electron_barrier_eV": 0.28, "hole_barrier_eV": 0.13, "hse06_band_gap_eV": 0.41, "interface_energy_J_per_m2": 0.48, "interface_energy_with_no_reservoir_J_per_m2": 1.04, "values_are": "means over the cells", "cells_without_a_result": 0, "barrier_standard_error_eV": 0.14, "barrier_standard_error_is": "from the 0.14 eV by which such a contact's cells usually scatter", "chemical_potentials_against_the_elements_eV": {"Ga": -0.2, "As": -0.63, "Sb": -0.2, "Ti": -0.65, "Si": -1.08}, "cells": [{"contact_face": "(11-21)", "contact_strains_percent": [4.4, 2.4], "area_angstrom2": 87.2, "formula": "As24Ga40Sb20Si24Ti48", "electron_barrier_eV": 0.28, "hole_barrier_eV": 0.13, "interface_energy_J_per_m2": 0.48, "rough_electron_barriers_at_the_semiconductors_upper_and_lower_faces_from_the_field_in_its_middle_eV": [0.33, 0.22], "k_mesh": [4, 4, 1], "largest_force_eV_per_angstrom": 0.072, "relaxation_settled": true, "thickest_mixed_layer_angstrom": 0.2, "contact_atoms": 72, "contact_atoms_over_3.6_angstrom_from_the_semiconductors": 42, "structure_from_the_learned_potential": {"lattice_angstrom": [[4.176, 8.351, 0.0], [-8.351, 4.176, 0.0], [-0.968, 2.322, 37.813]], "species": ["Ti", "Ti", "Ti", "Ti", "Ti", "Ti", "Ti", "Si", "Si", "Si", "Ti", "Ti", "Si", "Si", "Si", "Ti", "Ti", "Ti", "Ti", "Ti", "Ti", "Ti", "As", "Ti", "As", "As", "As", "Ga", "Ga", "Ga", "Ga", "Ga", "Sb", "Sb", "Sb", "Sb", "Sb", "Ga", "Ga", "Ga", "Ga", "Ga", "As", "As", "As", "As", "As", "Ga", "Ga", "Ga", "Ga", "Ga", "Sb", "Sb", "Sb", "Sb", "Sb", "Ga", "Ga", "Ga", "Ga", "Ga", "As", "As", "As", "As", "As", "Ga", "Ga", "Ga", "Ga", "Ga", "Sb", "Sb", "Sb", "Sb", "Sb", "Ga", "Ga", "Ga", "Ga", "Ga", "As", "As", "As", "As", "As", "Ga", "Ga", "Ga", "Ga", "Ga", "Sb", "Sb", "Sb", "Sb", "Sb", "Ga", "Ga", "Ga", "Ga", "Ga", "As", "As", "As", "As", "Ti", "As", "Ti", "Ti", "Ti", "Ti", "Ti", "Ti", "Si", "Si", "Ti", "Si", "Ti", "Ti", "Si", "Si", "Si", "Ti", "Ti", "Ti", "Ti", "Ti", "Ti", "Ti", "Ti", "Si", "Si", "Si", "Ti", "Ti", "Si", "Si", "Si", "Ti", "Ti", "Ti", "Ti", "Ti", "Ti", "Ti", "Ti", "Si", "Si", "Si", "Ti", "Ti", "Si", "Si", "Si", "Ti"], "cartesian_positions_angstrom": [[0.368, 5.769, -17.344], [3.545, 6.813, -17.341], [1.399, 2.47, -17.285], [-1.788, 3.235, -17.303], [-3.664, 7.71, -17.273], [-1.557, 10.264, -17.288], [-4.45, 4.666, -16.478], [-7.023, 3.996, -16.085], [-2.007, 5.67, -16.065], [-3.516, 1.916, -15.842], [-0.977, 1.125, -15.83], [-0.955, 8.101, -15.781], [1.611, 7.327, -15.734], [0.02, 3.752, -15.569], [-3.317, 9.527, -15.56], [2.493, 4.67, -15.721], [-6.706, 6.101, -14.393], [-1.36, 10.824, -14.387], [-3.385, 7.049, -14.31], [-2.268, 3.605, -14.249], [-4.68, 11.254, -14.145], [0.098, 5.948, -14.116], [-4.574, 4.781, -13.814], [1.122, 8.823, -13.652], [-0.635, 1.281, -13.316], [-1.34, 8.236, -13.212], [-5.79, 8.488, -13.203], [1.989, 6.516, -11.927], [-2.04, 5.393, -12.109], [-2.303, 10.576, -11.978], [-6.306, 6.34, -11.762], [-2.087, 2.732, -11.657], [-0.084, 6.164, -10.322], [-0.126, 10.421, -10.337], [-4.035, 6.198, -10.38], [-4.29, 10.475, -10.25], [-0.018, 2.21, -10.076], [-0.043, 8.324, -8.746], [-4.134, 8.296, -8.735], [-4.178, 4.158, -8.708], [4.15, 8.377, -8.645], [0.054, 4.247, -8.526], [-6.262, 4.181, -7.302], [2.161, 4.181, -7.258], [2.043, 8.345, -7.31], [-2.1, 4.191, -7.272], [-2.086, 8.353, -7.306], [-2.086, 10.449, -5.919], [-6.258, 6.256, -5.906], [2.097, 6.278, -5.906], [-2.096, 2.088, -5.916], [-2.097, 6.272, -5.908], [-4.176, 2.088, -4.326], [-4.176, 6.264, -4.326], [-4.176, 10.439, -4.326], [0.0, 2.088, -4.326], [0.0, 6.264, -4.326], [-4.176, 4.176, -2.748], [-4.176, 8.351, -2.748], [0.0, 0.0, -2.748], [0.0, 4.176, -2.748], [0.0, 8.351, -2.748], [-6.264, 4.176, -1.374], [2.088, 4.176, -1.374], [2.088, 8.351, -1.374], [-2.088, 4.176, -1.374], [-2.088, 8.351, -1.374], [-2.088, 10.439, 0.0], [-6.264, 6.264, 0.0], [2.088, 6.264, 0.0], [-2.088, 2.088, 0.0], [-2.088, 6.264, 0.0], [-4.176, 2.088, 1.579], [-4.176, 6.264, 1.579], [-4.176, 10.439, 1.579], [0.0, 2.088, 1.579], [0.0, 6.264, 1.579], [-4.176, 4.176, 3.158], [-4.176, 8.351, 3.158], [0.0, 0.0, 3.158], [0.0, 4.176, 3.158], [0.0, 8.351, 3.158], [-6.264, 4.176, 4.531], [2.088, 4.176, 4.531], [2.088, 8.351, 4.531], [-2.088, 4.176, 4.531], [-2.088, 8.351, 4.531], [-2.116, 10.435, 5.986], [-6.319, 6.264, 5.8], [2.138, 6.265, 5.911], [-2.158, 2.119, 5.965], [-2.02, 6.238, 5.917], [-4.257, 6.13, 7.313], [0.015, 1.991, 7.421], [-4.191, 10.55, 7.625], [0.087, 6.257, 7.575], [-4.214, 2.228, 7.688], [-4.031, 8.228, 8.863], [0.347, 4.005, 9.051], [-5.059, 4.471, 9.228], [0.231, 8.383, 9.242], [-7.962, 4.327, 9.293], [-2.014, 7.115, 9.824], [-5.79, 7.493, 10.53], [-1.605, 3.348, 10.611], [-2.27, 10.118, 10.72], [-4.017, 2.536, 10.893], [1.612, 6.749, 11.131], [-6.528, 4.414, 11.504], [-2.83, 5.548, 11.579], [2.678, 9.066, 11.628], [-4.595, 9.724, 11.76], [-0.602, 7.968, 11.756], [0.523, 4.511, 11.772], [0.442, 1.991, 12.911], [-2.989, 7.832, 12.941], [-5.377, 6.848, 13.002], [-4.478, 4.146, 13.078], [-1.907, 3.414, 13.174], [-1.925, 10.388, 13.208], [0.672, 9.624, 13.232], [-4.224, 11.727, 13.444], [-0.881, 5.861, 13.49], [1.562, 6.904, 13.833], [-1.307, 1.279, 14.654], [-1.129, 8.298, 14.672], [0.788, 3.808, 14.649], [-4.328, 9.081, 14.666], [-6.414, 4.724, 14.692], [-3.282, 5.762, 14.707], [-3.992, 2.678, 15.456], [-2.32, 10.454, 15.759], [-1.645, 3.719, 15.742], [1.099, 8.284, 16.075], [-0.563, 6.172, 16.09], [3.696, 7.587, 16.074], [2.028, 5.482, 16.214], [0.549, 1.701, 16.525], [-2.871, 7.527, 16.533], [-5.43, 6.981, 16.706], [-3.002, 4.894, 17.571], [-6.117, 3.856, 17.58], [-4.049, 9.704, 17.596], [0.182, 4.154, 17.59], [-1.91, 1.65, 17.602], [-0.869, 8.964, 17.605], [1.561, 6.891, 18.49], [-1.008, 6.332, 18.653], [3.955, 7.974, 18.656], [-5.906, 8.393, 18.975], [0.79, 2.102, 19.107], [-3.307, 7.702, 19.118], [-4.965, 5.593, 19.094], [-2.212, 10.145, 19.445], [-1.551, 3.41, 19.422], [-4.037, 2.819, 19.732]]}, "structure_relaxed_in_r2scan": {"lattice_angstrom": [[4.176, 8.351, 0.0], [-8.351, 4.176, 0.0], [-0.969, 2.335, 37.801]], "species": ["Ti", "Ti", "Ti", "Ti", "Ti", "Ti", "Ti", "Si", "Si", "Si", "Ti", "Ti", "Si", "Si", "Si", "Ti", "Ti", "Ti", "Ti", "Ti", "Ti", "Ti", "As", "Ti", "As", "As", "As", "Ga", "Ga", "Ga", "Ga", "Ga", "Sb", "Sb", "Sb", "Sb", "Sb", "Ga", "Ga", "Ga", "Ga", "Ga", "As", "As", "As", "As", "As", "Ga", "Ga", "Ga", "Ga", "Ga", "Sb", "Sb", "Sb", "Sb", "Sb", "Ga", "Ga", "Ga", "Ga", "Ga", "As", "As", "As", "As", "As", "Ga", "Ga", "Ga", "Ga", "Ga", "Sb", "Sb", "Sb", "Sb", "Sb", "Ga", "Ga", "Ga", "Ga", "Ga", "As", "As", "As", "As", "As", "Ga", "Ga", "Ga", "Ga", "Ga", "Sb", "Sb", "Sb", "Sb", "Sb", "Ga", "Ga", "Ga", "Ga", "Ga", "As", "As", "As", "As", "Ti", "As", "Ti", "Ti", "Ti", "Ti", "Ti", "Ti", "Si", "Si", "Ti", "Si", "Ti", "Ti", "Si", "Si", "Si", "Ti", "Ti", "Ti", "Ti", "Ti", "Ti", "Ti", "Ti", "Si", "Si", "Si", "Ti", "Ti", "Si", "Si", "Si", "Ti", "Ti", "Ti", "Ti", "Ti", "Ti", "Ti", "Ti", "Si", "Si", "Si", "Ti", "Ti", "Si", "Si", "Si", "Ti"], "cartesian_positions_angstrom": [[0.35, 5.773, -17.35], [3.526, 6.824, -17.35], [1.391, 2.455, -17.253], [-1.801, 3.221, -17.279], [-3.666, 7.688, -17.247], [-1.556, 10.261, -17.277], [-4.454, 4.656, -16.439], [-7.024, 3.97, -16.05], [-1.993, 5.618, -16.012], [-3.532, 1.905, -15.815], [-1.012, 1.106, -15.814], [-0.97, 8.085, -15.768], [1.593, 7.312, -15.732], [0.002, 3.774, -15.527], [-3.333, 9.539, -15.535], [2.46, 4.694, -15.731], [-6.688, 6.074, -14.41], [-1.381, 10.835, -14.364], [-3.367, 7.038, -14.279], [-2.29, 3.575, -14.23], [-4.705, 11.255, -14.112], [0.136, 5.965, -14.002], [-4.571, 4.774, -13.773], [1.13, 8.829, -13.653], [-0.627, 1.296, -13.319], [-1.336, 8.234, -13.194], [-5.774, 8.513, -13.226], [2.018, 6.521, -11.888], [-2.062, 5.378, -12.096], [-2.246, 10.587, -11.94], [-6.329, 6.38, -11.779], [-2.072, 2.715, -11.656], [-0.097, 6.167, -10.336], [-0.092, 10.404, -10.315], [-4.065, 6.21, -10.395], [-4.256, 10.487, -10.255], [-0.012, 2.196, -10.071], [-0.036, 8.316, -8.738], [-4.139, 8.299, -8.741], [-4.172, 4.17, -8.706], [4.155, 8.371, -8.626], [0.064, 4.245, -8.534], [-6.255, 4.181, -7.298], [2.166, 4.183, -7.261], [2.049, 8.338, -7.305], [-2.098, 4.2, -7.275], [-2.087, 8.353, -7.312], [-2.084, 10.444, -5.919], [-6.258, 6.259, -5.905], [2.1, 6.274, -5.901], [-2.096, 2.092, -5.919], [-2.1, 6.273, -5.906], [-4.176, 2.088, -4.326], [-4.176, 6.264, -4.326], [-4.176, 10.439, -4.326], [0.0, 2.088, -4.326], [0.0, 6.264, -4.326], [-4.176, 4.176, -2.748], [-4.176, 8.351, -2.748], [0.0, 0.0, -2.748], [0.0, 4.176, -2.748], [0.0, 8.351, -2.748], [-6.264, 4.176, -1.374], [2.088, 4.176, -1.374], [2.088, 8.351, -1.374], [-2.088, 4.176, -1.374], [-2.088, 8.351, -1.374], [-2.088, 10.439, 0.0], [-6.264, 6.264, 0.0], [2.088, 6.264, 0.0], [-2.088, 2.088, 0.0], [-2.088, 6.264, 0.0], [-4.176, 2.088, 1.579], [-4.176, 6.264, 1.579], [-4.176, 10.439, 1.579], [0.0, 2.088, 1.579], [0.0, 6.264, 1.579], [-4.176, 4.176, 3.158], [-4.176, 8.351, 3.158], [0.0, 0.0, 3.158], [0.0, 4.176, 3.158], [0.0, 8.351, 3.158], [-6.264, 4.176, 4.531], [2.088, 4.176, 4.531], [2.088, 8.351, 4.531], [-2.088, 4.176, 4.531], [-2.088, 8.351, 4.531], [-2.107, 10.435, 5.969], [-6.321, 6.263, 5.816], [2.127, 6.266, 5.9], [-2.141, 2.121, 5.964], [-2.03, 6.234, 5.922], [-4.248, 6.159, 7.33], [0.012, 2.026, 7.456], [-4.188, 10.57, 7.576], [0.088, 6.272, 7.574], [-4.213, 2.248, 7.651], [-4.032, 8.28, 8.859], [0.381, 4.05, 9.072], [-4.985, 4.463, 9.221], [0.194, 8.421, 9.216], [-7.936, 4.293, 9.272], [-2.029, 7.108, 9.831], [-5.752, 7.524, 10.535], [-1.604, 3.355, 10.602], [-2.266, 10.151, 10.703], [-4.019, 2.508, 10.893], [1.61, 6.721, 11.139], [-6.5, 4.42, 11.466], [-2.825, 5.517, 11.566], [2.648, 9.064, 11.61], [-4.576, 9.716, 11.768], [-0.592, 7.963, 11.758], [0.543, 4.492, 11.795], [0.44, 1.96, 12.893], [-2.999, 7.804, 12.93], [-5.387, 6.802, 12.992], [-4.48, 4.121, 13.095], [-1.908, 3.413, 13.164], [-1.951, 10.377, 13.201], [0.654, 9.642, 13.226], [-4.243, 11.763, 13.415], [-0.892, 5.887, 13.469], [1.55, 6.908, 13.815], [-1.32, 1.28, 14.656], [-1.13, 8.296, 14.67], [0.787, 3.81, 14.637], [-4.343, 9.073, 14.662], [-6.414, 4.698, 14.714], [-3.281, 5.753, 14.712], [-3.992, 2.67, 15.453], [-2.312, 10.443, 15.769], [-1.65, 3.718, 15.741], [1.1, 8.274, 16.087], [-0.566, 6.169, 16.082], [3.702, 7.58, 16.057], [2.016, 5.499, 16.182], [0.546, 1.704, 16.526], [-2.88, 7.519, 16.542], [-5.443, 6.994, 16.714], [-2.992, 4.889, 17.587], [-6.137, 3.843, 17.598], [-4.07, 9.7, 17.598], [0.19, 4.163, 17.59], [-1.908, 1.669, 17.586], [-0.886, 8.962, 17.595], [1.556, 6.869, 18.487], [-1.011, 6.328, 18.656], [3.94, 7.971, 18.656], [-5.908, 8.38, 19.012], [0.781, 2.107, 19.113], [-3.309, 7.711, 19.141], [-4.976, 5.611, 19.085], [-2.215, 10.161, 19.437], [-1.56, 3.417, 19.421], [-4.042, 2.83, 19.745]]}}], "notes_on_the_results": {"notes": ["in cell 1 the two interfaces together are rich in the semiconductor's anions, as the search could choose among a face's endings and add atoms; a real contact with fewer to draw on could have another barrier", "the search could add or remove atoms at the chemical potentials given, as if from a reservoir, and the interface energy includes what that gained; had the two crystals been their only source, with pure elements left over or the alloy's proportions shifted, the same cells would give 1.04 J/m², or less if those elements reacted in turn", "along (001) this ordered alloy is a stack of pure planes, and the search tried only three of each face's four endings, so which parent compound's layer meets the contact, and a surplus of up to a plane, may come from that limit or from only a slight preference"]}, "run_times": ["structure search with the learned potential PET-MAD (156 atoms): 1,008 s on 16 vCPUs (AMD EPYC).", "r²SCAN relaxation in our DFT code (156 atoms): 192 s on 16 vCPUs (AMD EPYC).", "r²SCAN single point in our DFT code (156 atoms): 826 s on 60 vCPUs (Intel Xeon)."]}